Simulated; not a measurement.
{"formula": "GaAs", "space_group": "F-43m", "property": "the electronic and static permittivities, Born charges and optical vibrations at Γ", "method": {"name": "the dielectric response, starting from the crystal as relaxed in LDA", "program": "our DFT code", "run_in": "LDA", "as_run": ["Our DFT code calculated the response to a field and the vibrations at Γ by perturbation theory in LDA, for the relaxed crystal. The k-mesh may be coarse for the vibrations. It wasn't refined further, since a small error in their forces would change the static permittivity by under 4%."], "by_quantity": ["birefringence: LDA, of the electrons alone, at long wavelengths; in size", "refractive index: LDA, of the electrons alone, at long wavelengths"], "in_general": "Perturbation theory gives the electronic permittivity and, except in most magnets, the Born charges. Where it can't take the ground state's functional, another stands in. Harmonic vibrations give the ions' part. Against measurements, r²SCAN's electronic permittivity was typically 5% off (HSE06's 2%), at worst 31% high or 66% low, and the top frequency 3%. Across 120 crystals, r²SCAN's static permittivity was typically 4% off below 20, and 21% above. Our DFT code gives the electrons' response and force constants. A repeat uses VASP. Our own scripts take slopes where runs give only forces or Berry phases, impose symmetry and sum rules, find the modes, and apply Gonze and Lee's formulas.", "caveats": ["In our tests r²SCAN's ε∞ was 7% above measurement in GaAs, but 29% in Cu₂O, whose band edge has d states."]}, "notes": ["Our DFT code calculated the response to a field and the vibrations at Γ by perturbation theory in LDA, for the relaxed crystal. The k-mesh may be coarse for the vibrations. It wasn't refined further, since a small error in their forces would change the static permittivity by under 4%."], "caution": "Some of these results are doubtful; see the notes after them.", "structure": {"cell": {"a": 5.602}, "sites": [["Ga", "4a", 0, 0, 0], ["As", "4c", 0.25, 0.25, 0.25]], "relaxed_in": "LDA", "starting_structure": "a measured one from the Crystallography Open Database"}, "values": {"electronic_permittivity": 13.99, "static_permittivity": 15.8, "refractive_index": 3.74, "birefringence": 0, "lowest_optical_vibration_at_Γ_in_cm⁻¹": 269, "highest_vibration_at_Γ_without_the_longitudinal_shift_in_cm⁻¹": 269, "highest_vibration_at_Γ_with_the_longitudinal_shift_in_cm⁻¹": 286}, "notes_on_the_results": {"notes": ["Electronic permittivity ε∞, with the ions held: 13.99. Well below the gap and above the vibrations, the mean gives a refractive index of 3.740. In LDA, whose gaps are usually too narrow, the least direct gap is only 0.49 eV, so the index and the figures that follow from it may be too large. In our tests r²SCAN's ε∞ was 7% above measurement in GaAs, but 29% in Cu₂O, whose band edge has d states.", "Born charges in e, as means over directions: Ga +2.06, As −2.06.", "Static permittivity, with the ions free and the cell held: 15.8. The ions' part comes from the vibration at 269 cm⁻¹, whose kinetic energy is 52% Ga and 48% As.", "Optical vibrations at Γ, without the longitudinal shift, in cm⁻¹: 269* (×3). Those marked * are infrared-active. With the field that a long polar wave brings, the highest frequency in any direction is 286 cm⁻¹."], "on_the_method": {"caveats": ["In LDA, whose gaps are usually too narrow, the least direct gap is only 0.49 eV, so the index and the figures that follow from it may be too large."]}}, "run_times": {"this_calculation": ["Our DFT code, LDA DFPT Γ-point phonons, permittivity and Born charges with their ground state (2 atoms, 1,024 k-points, 4,056-point non-uniform k-mesh for the field's response in a reduced basis): 2.5 min on 4 vCPUs (Intel Xeon)."]}}